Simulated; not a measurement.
{"formula": "Cu6Zn5", "space_group": "Immm", "property": "electric field gradients and quadrupole couplings", "method": {"name": "r²SCAN", "program": "dft", "known_error": "In our tests on 74 crystals, 83 quadrupole couplings of various elements lay typically 10% from the measured ones, and within 25% four times in five, though small ones can be far off."}, "notes": ["The gradients are for atoms at rest. Vzz is the tensor's principal value of largest size. A coupling is the size of eQVzz/h, for the isotope's tabulated quadrupole moment Q (Stone, IAEA, INDC(NDS)-0833, 2021). A site's number counts its element's sites in the structure's order."], "caution": "Some of these results are doubtful; see the notes after them.", "values": {"sites": {"Cu1": {"Vzz_1e21_V_per_m2": -1.31, "asymmetry": 0.44, "Vzz_axis": "along a", "isotope": "63Cu", "quadrupole_coupling_size_MHz": 6.97, "highest_NQR_line_MHz": 3.59}, "Cu2": {"Vzz_1e21_V_per_m2": 1.91, "asymmetry": 0.78, "Vzz_axis": "at 84° to its shortest bond (to Zn)", "isotope": "63Cu", "quadrupole_coupling_size_MHz": 10.2, "highest_NQR_line_MHz": 5.57}, "Zn1": {"Vzz_1e21_V_per_m2": -4.58, "asymmetry": 0.36, "isotope": "67Zn", "quadrupole_coupling_size_MHz": 13.5, "highest_NQR_line_MHz": 3.95}, "Zn2": {"Vzz_1e21_V_per_m2": -1.19, "asymmetry": 0.24, "isotope": "67Zn", "quadrupole_coupling_size_MHz": 3.52, "highest_NQR_line_MHz": 1.04}, "Zn3": {"Vzz_1e21_V_per_m2": -3.13, "asymmetry": 0.54, "isotope": "67Zn", "quadrupole_coupling_size_MHz": 9.24, "highest_NQR_line_MHz": 2.64}}}, "structure": {"cell": {"a": 4.065, "b": 6.353, "c": 10.888}, "sites": [["Cu", "4g", 0, 0.2972, 0], ["Cu", "8l", 0, 0.2006, 0.3601], ["Zn", "2b", 0, 0.5, 0.5], ["Zn", "4i", 0, 0, 0.1542], ["Zn", "4j", 0.5, 0, 0.3008]], "relaxed_in": "r²SCAN", "starting_structure": "a calculated one from the Alexandria database"}, "ground_state": {"method": "r²SCAN", "program": "dft", "energy_above_hull_meV_per_atom": 85, "magnetic_order": "none"}, "notes_on_the_results": {"notes": ["At Cu1, a coarser mesh of k-points changes the gradient by 10%.", "At Cu2, a coarser mesh of k-points changes the gradient by 6%.", "By Löwdin's projections, Cu1's d orbitals hold 9.82 electrons, and dxy + dx²−y² − (dxz + dyz)/2 − dz² is −0.01, with z along the axis of Vzz; Cu2's d orbitals hold 9.82 electrons, and dxy + dx²−y² − (dxz + dyz)/2 − dz² is −0.02, with z along the axis of Vzz. These counts move charge from anions to cations, so they compare only between sites with like neighbours, and to about 0.03 electron. A positive imbalance makes Vzz more positive, but uneven p orbitals, which aren't counted, often outweigh it.", "At Zn1, Zn2 and Zn3, a coarser mesh of k-points may change the gradient by up to a quarter, or by 0.04 × 10²¹ V/m² where it is small."]}, "run_times": {"this_property": ["r²SCAN single point with electric field gradients (11 atoms, 1,296 k-points): 20 s on 16 vCPUs (AMD EPYC).", "r²SCAN single point with electric field gradients (11 atoms, 648 k-points): 41 s on 4 vCPUs (AMD EPYC).", "r²SCAN single point (11 atoms, 648 k-points): 55 s on 4 vCPUs (AMD EPYC).", "Together these used 12 vCPU-minutes."]}}